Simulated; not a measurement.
{"material": "amorphous Zr₀.₉Si₀.₁O₂ on monolayer MoS₂", "family": "amorphous insulators on monolayer channels", "design": {"channel": "MoS2", "host": "Zr", "guest": "Si", "share": 0.1, "nitrogen": 0}, "what": "band alignment of amorphous Zr₀.₉Si₀.₁O₂ and monolayer MoS₂, as the mean of 16 stacks", "method": "A stack is periodic, with one perfect trigonal prismatic sheet of 12 formula units between the two faces of a film of the insulator. The film was melted and quenched alone by the learned potential PET-MAD, with every mass set to 25 u, and four hydrogens on each face, which extra anions balance (two H₂O in an oxide). Restraints kept it within 21 Å, the anions apart, and each hydrogen on an anion near its face. That potential, with D3's dispersion, laid the sheet on the film and set the stack's height. Then r²SCAN+rVV10 relaxed its atoms for up to about eight steps at Γ, and r²SCAN at one other k-point lined up the sheet and the film's middle by the potentials at their atoms. The insulator's edges are medians over 6 cells of the glass alone, which PET-MAD quenched and r²SCAN relaxed. They are from PBE0 with 1/ε∞ of exact exchange, in one snapshot of PET-MAD's zero-point and 300 K vibrations. The sheet is cut from the 2H crystal, as r²SCAN+rVV10 relaxes that. Its edges are the free sheet's in HSE06, each moved as spin–orbit coupling moves r²SCAN's. The code is our DFT code, but for the crystal, the spin–orbit shifts and the glass's ε∞, which are VASP's. The optical permittivity is from r²SCAN in VASP.", "check_against_measurements": {"summary": "This method failed its check, against 20 barriers for holes by photoemission on MoS₂ and WS₂ of one or more layers. A change of insulator was 1.31 eV off (root mean square), where 0.5 was allowed and predicting no change gives 1.28. The values were 1.0 eV off, and the worst, one each of TiO₂ and ZnO, 2.5 eV. Three changes of channel on silica were 0.95 eV off, against 0.57. Six conduction edges by internal photoemission were from 0.4 eV too low to 1.4 eV too high. These figures are from before hydrogen was tethered to the anions in the melt. The channel's gap, which the barrier for electrons subtracts, is unchecked, as are the density, the permittivity and the bonds.", "properties": {}}, "caveats": ["The barriers rest on the dipoles of the film's faces, which the potential and the assumed amount of hydrogen set, and the standard errors leave that out. The potential feels no long-range field, and nothing keeps a film unpolarised. So a stack's barriers are for the film's middle, between faces whose own can differ by 2 eV. An insulator that is grown on a sheet may meet it quite differently, and its screening of the sheet's gap isn't included.", "A stack has a gap if r²SCAN gives it over 0.3 eV at its one k-point. The others are averaged in, and the mean is unsound if they are the majority.", "By our own rule, a cell is partly crystallised if its cations' strongest Bragg peak is over half a perfect crystal's. Glassy ones have 0.15 to 0.4 of it, and some lie between.", "The hybrid's gaps of these glasses can miss those of real films by about 2 eV either way. Silica's is 9.9 eV against a measured 8.9 (Afanas'ev and Stesmans, 2000).", "The quick quench leaves defects in some films, such as molecules of water, or silicon with under four anions."], "against_photoemission": "This very pair wasn't compared. In the check's ZrO₂ on monolayer MoS₂, the barrier for holes is 1.51 eV below one group's measured value. In the check's ZrO₂ on multilayer MoS₂, the barrier for holes is 0.23 eV above one group's measured value. Those two groups' measurements conflict by about 1.7 eV, once the calculated change with thickness is allowed for. This design may miss by another amount.", "percent_of_stacks_with_a_gap": 100.0, "channel_gap_ev": 2.088, "values": {"electron_barrier_ev": 1.782, "hole_barrier_ev": 1.828, "insulator_gap_ev": 5.699, "density_g_cm3": 4.915, "optical_permittivity": 4.237}, "standard_errors_of_sampling": {"electron_barrier_ev": 0.092, "hole_barrier_ev": 0.096, "insulator_gap_ev": 0.062, "density_g_cm3": 0.052, "optical_permittivity": 0.05}, "standard_deviation_between_stacks_ev": 0.314, "with_the_glass_edges_from": {"r2scan": {"electron_barrier_ev": 1.348, "hole_barrier_ev": 0.877}, "hse06": {"electron_barrier_ev": 1.716, "hole_barrier_ev": 1.595}, "dielectric_dependent_pbe0_at_rest": {"electron_barrier_ev": 2.041, "hole_barrier_ev": 1.92}}, "partly_crystallised_but_counted_with_the_rest": {"stacks": "0 of 16", "cells_of_the_glass": "0 of 6"}, "estimate_for_four_sheets": {"how": "No such stack was calculated. Four free sheets' edges are placed by the potentials at their outermost sheet's atoms, in the monolayer's line-up. They are from a 6×6 k-mesh, which can widen the gap by about 0.1 eV.", "electron_barrier_ev": 1.79, "hole_barrier_ev": 2.368, "channel_gap_ev": 1.541}, "definitions": "The barrier for holes is the channel's valence edge less the insulator's, and that for electrons is the insulator's conduction edge less the channel's. By our own rule, the glass's valence edge passes over one filled level for every 20 anions, which in oxides usually puts it 0.2 to 0.7 eV under the highest, and with nitrogen can put it further. Its conduction edge passes over up to as many empty levels that are spread over fewer than ten atoms.", "run_times": ["r²SCAN and HSE06 on the channel in our DFT code, 2 runs (3 to 12 atoms): 8 to 30 s each on 16 vCPUs (AMD EPYC, Intel Xeon).", "melt, quench and vibrations of the glass with PET-MAD, 6 runs (99 atoms): 1,009 to 1,249 s each on 4 vCPUs (Intel Xeon).", "r²SCAN relaxation of the glass in our DFT code, 6 runs (99 atoms): 98 to 351 s each on 16 vCPUs (AMD EPYC, Intel Xeon).", "levels of the glass in our DFT code, once with HSE06 and twice with dielectric-dependent PBE0, 6 runs (99 atoms): 183 to 368 s each on 16 vCPUs (AMD EPYC).", "melt and quench of the film with PET-MAD, 16 runs (123 atoms): 1,449 to 3,021 s each on 4 vCPUs (AMD EPYC).", "relaxation of the sheet on the film with PET-MAD and D3, 16 runs (159 atoms): 525 to 698 s each on 4 vCPUs (AMD EPYC).", "r²SCAN+rVV10 relaxation of the stack in our DFT code, 16 runs (159 atoms): 65 to 202 s each on 16 vCPUs (AMD EPYC, Intel Xeon)."]}